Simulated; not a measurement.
{"formula": "CaPtO3", "space_group": "Cmcm", "property": "relaxed structure and ground state", "method": {"name": "vdW-DF-cx", "program": "VASP 6.6.1", "in_general": "The crystal is relaxed with density functional theory in VASP, a plane-wave PAW code, using vdW-DF-cx, a nonlocal van der Waals functional, with spin. DFT starts from a learned potential's guess (PET-MAD or PET-OMat) where that lies near the starting structure, and from the starting structure too where the guess goes far. A few collinear magnetic orders are tried wherever a moment survives, and the relaxation keeps the starting symmetry unless such an order lowers it. All this is at 0 K, for perfectly ordered crystals, without zero-point energy, spin–orbit coupling or a Hubbard U. VASP gives the energies, forces and stresses, and our own optimiser moves the atoms and the cell, with the stress corrected for the finite cutoff."}, "values": {"volume_Å3_per_atom": 11.36, "density_g_per_cm3": 8.28, "formation_energy_eV_per_atom": -1.73, "band_gap_eV": 1.23, "least_direct_gap_eV": 1.34, "magnetic_order": "none"}, "structure": {"cell": {"a": 3.148, "b": 9.819, "c": 7.349}, "sites": [["Ca", "4c", 0, 0.249, 0.25], ["Pt", "4a", 0, 0, 0], ["O", "4c", 0, 0.9158, 0.25], ["O", "8f", 0, 0.3707, 0.5467]], "relaxed_in": "vdW-DF-cx", "starting_structure": "a measured one from the Crystallography Open Database", "before_relaxation": {"space_group": "Cmcm", "cell": {"a": 3.126, "b": 9.92, "c": 7.351}, "sites": [["Ca", "4c", 0, 0.25, 0.25], ["Pt", "4a", 0, 0, 0], ["O", "4c", 0, 0.9253, 0.25], ["O", "8f", 0, 0.377, 0.5451]]}}, "measured": ["Measured at an unlisted temperature: a = 3.126 Å, b = 9.920 Å and c = 7.351 Å (Ohgushi et al., Physics and Chemistry of Minerals, 2008; COD 9010961). That crystal was made under high pressure. The relaxed volume is 0.3% smaller. In the measured cell, the relaxed fractional coordinates put every atom within 0.10 Å of its measured place."], "notes_on_the_results": {"notes": ["Relaxed CaPtO₃: space group Cmcm, 10 atoms in the primitive cell, 11.36 Å³ per atom, 8.28 g/cm³", "Neighbours: Ca has 8 O (2 at 2.27, 4 at 2.47 and 2 at 2.49 Å) [1 more O at 3.27 Å]. Pt has 6 O (2 at 2.01 and 4 at 2.05 Å) [PtO₆ octahedron, angles 80 to 100°]. O1 has 2 Pt at 2.01 Å (132° apart) and 2 Ca at 2.27 Å. O2 has 2 Pt at 2.05 Å (100° apart) and 3 Ca (2 at 2.47 and 1 at 2.49 Å). The shortest Ca–Pt distance is 3.06 Å, Ca–Ca 3.15 Å and Pt–Pt 3.15 Å.", "Formation energy: −1.730 eV per atom, from fcc Ca (space group Fm-3m), fcc Pt (space group Fm-3m) and O₂ molecules.", "Magnetism: no moments survive from a start with parallel spins.", "Band gap (vdW-DF-cx): 1.23 eV, indirect, from a point near k = (0.45, 1, 0) to a point near k = (0.34, 1, 0.31). The least direct gap is 1.34 eV, at a point near k = (0.36, 1, 0). Here k is in the reciprocal axes of the conventional cell."]}, "run_times": {"this_calculation": ["VASP, vdW-DF-cx single point, 2 runs (10 atoms): 50 s (40 k-points, spin-polarised, light settings) and 74 s (160 k-points) on 16 vCPUs.", "The learned potential PET-OMat, finite-difference Hessian to precondition DFT's relaxation (10 atoms): 7 s on 4 vCPUs (Intel Xeon).", "VASP, vdW-DF-cx relaxation (10 atoms, 40 k-points, 3 steps): 89 s on 16 vCPUs (Intel Xeon).", "VASP, vdW-DF-cx single point with band energies (10 atoms, 96 k-points, bands at 125 k-points): 1.7 min on 16 vCPUs (AMD EPYC).", "Together these used 84 vCPU-minutes."]}}